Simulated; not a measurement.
{"formula": "Hf2TlC", "space_group": "P6_3/mmc", "property": "Raman spectrum", "method": {"name": "harmonic modes at Γ, from force constants by perturbation theory in r²SCAN", "program": "The DFT code, with our own scripts for the modes and their symmetries", "known_error": "In our tests on 8 metals, half of 23 measured Raman lines were met within 2.1%, but three were 13 to 15% off."}, "notes": ["The lines' areas aren't calculated.", "The k-points can move a metal's low modes far: in our tests a denser mesh raised one by half in one metal, and made a large imaginary one real in another.", "The vibrations are calculated without spin–orbit coupling, which can shift them with such heavy atoms."], "caution": "Some of these results are doubtful; see the notes after them.", "structure": {"cell": {"a": 3.334, "c": 14.75}, "sites": [["Hf", "4f", "1/3", "2/3", 0.5818], ["Tl", "2c", "1/3", "2/3", 0.25], ["C", "2a", 0, 0, 0]], "relaxed_in": "r²SCAN", "starting_structure": "a calculated one from the Materials Project"}, "values": {"lines_allowed_by_symmetry": 4, "strongest_line_cm-1": null, "strongest_line_percent_of_area": null, "strongest_line_efficiency_1e-9_per_cm_per_sr": null, "total_efficiency_1e-9_per_cm_per_sr": null, "lines": [{"frequency_cm-1": 46, "symmetry": "E2g", "kinetic_energy_and_motion": "Tl 99%"}, {"frequency_cm-1": 133, "symmetry": "E2g", "kinetic_energy_and_motion": "Hf 99%"}, {"frequency_cm-1": 134, "symmetry": "E1g", "kinetic_energy_and_motion": "Hf 100%"}, {"frequency_cm-1": 193, "symmetry": "A1g", "kinetic_energy_and_motion": "Hf 100%"}], "optical_modes_by_where_symmetry_allows_them": {"Raman": "A1g + E1g + 2E2g", "infrared": "2A2u + 2E1u", "neither Raman nor infrared": "2B1g + 2B2u + 2E2u"}}, "ground_state": {"method": "r²SCAN", "program": "dft", "energy_above_hull_meV_per_atom": 0, "magnetic_order": "none"}, "notes_on_the_results": {"notes": ["In r²SCAN the crystal has no gap, so any laser would be in resonance.", "A separate calculation of its harmonic spectrum, by frozen waves, found no imaginary mode at its own wavevectors."]}, "run_times": {"this_property": ["r²SCAN DFPT Γ-point phonons with their ground state (8 atoms, 900 k-points): 8.1 min on 16 vCPUs (Intel Xeon)."]}}